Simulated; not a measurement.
{"formula": "NiPS", "space_group": "Pca2_1", "property": "band gap", "method": {"name": "HSE06, without phonons or spin–orbit coupling", "program": "dft", "known_error": "In our tests HSE06 left no gap in two magnets that are measured to have one of about 1 eV or more."}, "notes": ["The calculation keeps the crystal's symmetry, so it could miss a gap that needs orbitals or charges to order, or atoms to pair.", "The remaining notes are on the crystal's structure and ground state.", "r²SCAN can give a metal moments that are too large, or that the real one lacks, and can choose the wrong order."], "caution": "The crystal's structure or ground state is in some doubt; see the notes after the results.", "values": {"band_gap_eV": 0.0, "sizes_of_the_largest_moments_within_atomic_spheres_μB": {"Ni": 0.97}}, "structure": {"cell": {"a": 5.547, "b": 5.594, "c": 5.508}, "sites": [["Ni", "4a", 0.0037, 0.2429, 0], ["P", "4a", 0.1115, 0.1337, 0.3868], ["S", "4a", 0.1086, 0.6416, 0.1065]], "relaxed_in": "r²SCAN", "starting_structure": "a calculated one from the Alexandria database"}, "ground_state": {"method": "r²SCAN", "program": "dft", "energy_above_hull_meV_per_atom": 28, "band_gap_eV": 0.0, "magnetic_order": "antiferromagnetic", "kind_of_order_is_decided_in_this_method": false}, "notes_on_the_results": {"notes": ["The remaining notes are on the crystal's structure and ground state.", "The crystal lies 28 meV per atom above another structure of this formula, one built by analogy with a form of PdPS, in space group Pbcn.", "The magnetic order is undecided, since the lowest states are too close to rank with confidence."]}, "run_times": {"this_property": ["HSE06 single point with band energies, 2 runs (24 atoms, 75 k-points, bands at 15 k-points, spin-polarised): 1.8 to 2.2 min each on 32 vCPUs (AMD EPYC).", "PBEsol+U single point, 6 runs (24 atoms, 8 k-points, spin-polarised): 8 to 11 s each on 4 vCPUs (AMD EPYC), summing to 57 s.", "PBEsol+U search for the lowest filling of the orbitals (24 atoms, 8 k-points, spin-polarised, light settings): 81 s on 4 vCPUs (AMD EPYC).", "Together these used 2.3 vCPU-hours."]}}